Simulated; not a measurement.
{"formula": "NdAlGe", "space_group": "I4_1md", "property": "the elastic constants, and the bulk, shear and Young's moduli, in a hybrid", "method": {"name": "small strains in a hybrid, starting from the crystal as relaxed in r²SCANh", "program": "dft", "run_in": "r²SCANh", "as_run": ["The DFT code strained the relaxed crystal in r²SCANh. Its stresses are corrected for a coarse k-mesh by runs of r²SCAN. r²SCAN has next to no gap there, so a second coarse mesh checks that correction. With unscreened exchange a metal's shear constants may be further off."], "in_general": "The crystal is strained slightly along each independent direction, in the hybrid that relaxed it and its own magnetic order. Each cell's atoms are relaxed on a coarse k-mesh, and r²SCAN's change of stress on a fine one corrects for that, except in a magnetic or correlated insulator, or where a strain nearly closes r²SCAN's gap. The moduli are Hill's means at 0 K. The DFT code relaxes the crystal and each strained cell's atoms, and gives the stresses. Our own scripts combine them and fit the constants.", "caveats": ["Those differ slightly, which adds to the error of any difference between the runs, and can by itself fail a check.", "Our PAW files hold the 4f electrons of Nd in the core, as those of a trivalent ion, so its 4f moments and levels are left out unless a method treats that shell by name."]}, "caution": "Some of these results are doubtful; see the notes after them.", "values": {"bulk_modulus_in_GPa": 85, "shear_modulus_in_GPa": 60, "Young's_modulus_in_GPa": 146}, "structure": {"cell": {"a": 4.265, "c": 14.624}, "sites": [["Nd", "4a", 0, 0, 0], ["Al", "4a", 0, 0, 0.4163], ["Ge", "4a", 0, 0, 0.5824]], "relaxed_in": "r²SCANh", "starting_structure": "a calculated one from the Materials Project"}, "notes_on_the_results": {"notes": ["The DFT code strained the relaxed crystal in r²SCANh. Its stresses are corrected for a coarse k-mesh by runs of r²SCAN. r²SCAN has next to no gap there, so a second coarse mesh checks that correction. With unscreened exchange a metal's shear constants may be further off.", "Elastic constants in GPa (atoms relaxed under strains of about 2%, x along a and y in the plane of a and b): C₁₁ = 135, C₁₂ = 52.5, C₁₃ = 50.7, C₃₃ = 197, C₄₄ = 64.8, C₆₆ = 73.9.", "A polycrystal, by Hill's mean: bulk modulus 85.0 GPa, shear modulus 60.2 GPa, Young's modulus 146 GPa, Poisson's ratio 0.21.", "With 243 k-points on the coarse mesh in place of 147, the bulk and shear moduli are 84.7 and 60.4 GPa, and single strains' stiffnesses move by up to 4%.", "Held at r²SCANh's lattice and not its own, and with its atoms relaxed, r²SCAN gives a bulk modulus of 84.1 GPa and a shear modulus of 58.8 GPa."], "on_the_method": {"caveats": ["With 243 k-points on the coarse mesh in place of 147, the bulk and shear moduli are 84.7 and 60.4 GPa, and single strains' stiffnesses move by up to 4%."]}}, "run_times": {"this_calculation": ["r²SCAN relaxation in a fixed cell for the elastic constants, 5 runs (6 atoms, 16×16×16 k-mesh): from 56 s (3 steps) to 7.3 min (5 steps) on 16 vCPUs, summing to 16 min.", "r²SCANh relaxation in a fixed cell for the elastic constants, 4 runs (6 atoms, 147 k-points): from 2.9 min (4 steps) to 6.6 min (5 steps) on 16 vCPUs (AMD EPYC), summing to 20 min.", "r²SCAN single point for the elastic constants, 8 runs (6 atoms): from 6 s (147 k-points) to 10 s (243 k-points) on 4 vCPUs (AMD EPYC), summing to 65 s.", "r²SCAN single point for the elastic constants, 4 runs (6 atoms, 16×16×16 k-mesh): 17 to 39 s each on 16 vCPUs (AMD EPYC), summing to 1.8 min.", "r²SCANh single point for the elastic constants, 4 runs (6 atoms, 243 k-points): 81 s to 5.9 min each on 16 vCPUs, summing to 11 min.", "Together these used 13 vCPU-hours."]}}